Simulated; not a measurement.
{"formula": "MnNiCuAl", "space_group": "F-43m", "property": "orbital make-up of the electronic states", "method": {"name": "r²SCAN, with Löwdin's projections of the states", "program": "our DFT code", "known_error": "In our tests on 61 crystals, our DFT code and VASP agreed within 0.05 eV on a centre and 1 point on a share nine times in ten, but another choice of orbitals often changes a share by 10 to 60% of itself, and typically moves a centre by 0.1 eV, or by 0.3 for an early metal's d and 0.7 for a metal's p."}, "notes": ["Our DFT code projects the states on free atoms' orbitals, made orthogonal by Löwdin's method, and our own script averages over energy, so counts and shares are approximate.", "A shell's centre is the mean energy of the middle 80% of its filled states, over all its element's atoms, and its marks are the means around their 10% and 90% points. Its count includes its share of the bonds, so a formally empty shell has one too.", "Energies are from the Fermi level, and states are counted down to −12 eV, or −17 for Al 3p. A shell may have gaps between its marks, so its centre is a mean and needn't be a level. Weight in a distant band can pull a mark far out, and the centre too.", "Densities of states are of both spins, and are converged to about 5%, except beside narrow peaks and in dips. Those at the Fermi level are averaged over about 0.1 eV, so beside a steep edge they take in its tail.", "The rest of the states lies in shells that aren't named, such as most elements' outer s, or in no orbital, as between the atoms. Most metals' empty p shells aren't projected on, so their neighbours' counts and shares take in part of that weight.", "The remaining notes are on the crystal's structure and ground state.", "r²SCAN can give a metal moments that are too large, or that the real one lacks, and can choose the wrong order."], "structure": {"cell": {"a": 5.831}, "sites": [["Mn", "4a", 0, 0, 0], ["Ni", "4c", 0.25, 0.25, 0.25], ["Cu", "4d", 0.75, 0.75, 0.75], ["Al", "4b", 0.5, 0.5, 0.5]], "relaxed_in": "r²SCAN", "starting_structure": "a calculated one from the Open Quantum Materials Database"}, "values": {"filled_shells": {"Mn 3d": {"electrons_per_atom": 5.6, "centre_eV": -3.0, "lower_mark_eV": -4.9, "upper_mark_eV": -1.2}, "Ni 3d": {"electrons_per_atom": 8.9, "centre_eV": -2.14, "lower_mark_eV": -3.8, "upper_mark_eV": -1.1}, "Cu 3d": {"electrons_per_atom": 9.7, "centre_eV": -3.76, "lower_mark_eV": -4.8, "upper_mark_eV": -2.3}, "Al 3p": {"electrons_per_atom": 2.9, "centre_eV": -3.79, "lower_mark_eV": -6.9, "upper_mark_eV": -0.7}}, "states_at_the_fermi_level_per_eV_per_atom": 0.43, "mean_states_per_eV_per_atom_in_ranges_from_the_fermi_level": {"−1.5 to 0 eV": 0.58, "−0.3 to 0 eV": 0.46, "0 to 0.3 eV": 0.44, "0 to 1.5 eV": 0.36}, "shares_at_the_fermi_level_percent": {"Mn 3d": 26, "Ni 3d": 25, "Al 3p": 23, "Cu 3d": 8, "the rest": 18}, "states_at_the_fermi_level_per_eV_per_atom_of_its_element": {"Mn 3d": 0.45, "Ni 3d": 0.42, "Cu 3d": 0.13, "Al 3p": 0.39}}, "ground_state": {"method": "r²SCAN", "program": "our DFT code", "energy_above_hull_meV_per_atom": 32, "magnetic_order": "ferromagnetic"}, "notes_on_the_results": {"notes": ["Within 1.5 eV of the Fermi level the density of states, per eV and atom and averaged over about 0.1 eV, is highest (1.49) at the lower end of that range. Within 1.5 eV of the Fermi level it is lowest (0.26) at +0.75 eV."]}, "run_times": {"this_property": ["Our DFT code, r²SCAN single point with density of states (4 atoms, 11×11×11 k-mesh, 20×20×20 k-mesh for the density of states, spin-polarised): 48 s on 4 vCPUs (AMD EPYC)."]}}